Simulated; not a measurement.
{"formula": "C22H12N4", "space_group": "P-1", "property": "band gap", "method": {"name": "HSE06, without phonons or spin–orbit coupling, but for the values that name the coupling", "program": "dft", "known_error": ""}, "notes": ["Coordinates of k are in the reciprocal axes of the conventional cell."], "values": {"band_gap_eV": 1.09, "gap_type": "indirect, but nearly direct", "valence_top_at": "zone-boundary point k = (0.5, 0, 0)", "conduction_bottom_at": "zone-boundary point k = (0.5, 0.5, 0)", "least_direct_gap_eV": 1.11, "least_direct_gap_at": "zone-boundary point k = (0.5, 0, 0)", "band_gap_with_spin_orbit_eV": 1.09}, "structure": {"cell": {"a": 7.247, "b": 7.76, "c": 8.064, "alpha": 84.72, "beta": 79.99, "gamma": 61.5}, "sites": [["C", "2i", 0.0041, 0.446, 0.4311], ["C", "2i", 0.0379, 0.715, 0.5348], ["C", "2i", 0.0518, 0.5041, 0.2647], ["C", "2i", 0.085, 0.7674, 0.372], ["C", "2i", 0.0907, 0.6618, 0.2362], ["C", "2i", 0.3049, 0.9452, 0.9512], ["C", "2i", 0.386, 0.8386, 0.7994], ["C", "2i", 0.3908, 0.6535, 0.8077], ["C", "2i", 0.4392, 0.1051, 0.6504], ["C", "2i", 0.4461, 0.9171, 0.6507], ["C", "2i", 0.4893, 0.1855, 0.505], ["H", "2i", 0.0312, 0.7954, 0.6406], ["H", "2i", 0.0577, 0.4215, 0.1607], ["H", "2i", 0.1208, 0.8886, 0.3461], ["H", "2i", 0.1281, 0.7045, 0.1084], ["H", "2i", 0.3935, 0.1835, 0.7671], ["H", "2i", 0.4832, 0.3277, 0.5062], ["N", "2i", 0.2327, 0.0353, 0.0741], ["N", "2i", 0.3911, 0.5035, 0.8181]], "relaxed_in": "r²SCAN+rVV10", "starting_structure": "a measured one from the Crystallography Open Database"}, "ground_state": {"method": "r²SCAN+rVV10", "program": "dft", "energy_above_hull_meV_per_atom": 319, "band_gap_eV": 0.57, "magnetic_order": "none"}, "notes_on_the_results": {"notes": ["Spin–orbit coupling doesn't change the gap in r²SCAN on this structure, and so is taken not to change HSE06's."]}, "run_times": {"this_property": ["HSE06 single point with band energies (38 atoms, 48 k-points, bands at 4 k-points): 33 s on 32 vCPUs (Intel Xeon).", "r²SCAN single point, 2 runs (38 atoms): 5 s (36 k-points) and 9 s (120 k-points) on 16 vCPUs (AMD EPYC).", "r²SCAN single point with band energies, 2 runs (38 atoms, 64 k-points): 13 s (bands at 30 k-points) and 20 s (bands at 204 k-points) on 16 vCPUs (AMD EPYC).", "r²SCAN+SOC single point with band energies (38 atoms, 48 k-points, with a search for the band edges over many further k-points): 17 s on 16 vCPUs (AMD EPYC).", "Together these used 35 vCPU-minutes.", "Of these, the runs added for a study of the band edges with spin–orbit coupling (methods run: r²SCAN, r²SCAN+SOC) used 17 vCPU-minutes.", "A calculation may also rest on runs that weren't added for it."]}}